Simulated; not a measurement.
{"series": "A film of polar (Pca2₁) Hf₀.₅Zr₀.₅O₂ (001), 8 cation planes thick, at the polar bulk's lattice, between Mo(110) electrodes", "what_changes": "the foreign atoms at the top face", "about": "These values are gathered from the members' own records, and the series may have further members that aren't given here. A pair of members is compared in the methods that have both. The methods disagree on it if two put it in opposite orders, each by more than any stated margin, and it's otherwise too close to tell if one is within that margin. Signs are counted likewise. A percentage is null where the mean size is within the margin. Agreement between methods doesn't show that they're right.", "quantities": [{"quantity": "the electron barrier at the top electrode, with the polarisation pointing towards it, with HSE06's band edges, in eV", "methods_and_checks": ["Each is a shorted, periodic stack at 0 K, relaxed in r²SCAN+rVV10 in VASP from one domain, with interfaces that the learned potential PET-MAD proposed. The other methods are single points on that structure. The electrodes are strained onto the film, by amounts and in cells that can differ between members. An alloy is one ordered arrangement. A stack with an electrode of pure Fe, Co or Ni has collinear spin, and any other has no spin, even if it's magnetic. A barrier is the distance from the Fermi level to the film's band edge, extrapolated to its outermost cations along the straight line of the electrostatic potential at its middle's atoms, whose slope is the field. In a polar (001) fluorite that line is fitted with a tail from each face, which falls to 31% a plane, so its field is the one that the middle would have without the faces' distortions. The values with HSE06's edges are r²SCAN+rVV10's, moved by HSE06's shift of the edge in the film's bulk, so for one bulk their changes are r²SCAN+rVV10's own. These ideal interfaces miss our marks against measured ones, which are rough, oxidised and full of defects. Our 52 barriers with HSE06's edges are a mean of 0.6 eV (28%) off, counting three that we couldn't calculate as wholly wrong, and their changes between electrodes 0.47 eV (94%), with 71% of signs right. In GaN the Fermi level always came out too near the valence band, by up to 1.2 eV. In our own tests, HSE06 in the whole stack differed from its edges alone by a mean of 0.15 eV, and by up to 0.7 (25%). An electrode twice as thick moved two stacks' barriers by up to 0.07 eV (3%), and Quantum ESPRESSO matched VASP's PBEsol barriers to a mean of 0.01 eV (under 1%). Faces of nearly the same energy can have very different barriers, and the search can miss a lower one. Between HfO₂, Hf₀.₅Zr₀.₅O₂ and ZrO₂ on one electrode, beyond the usual shift between those films, 30% of the barriers differed by over 0.25 eV (14% of their mean), and the worst by 2.5 eV, which can reverse the change on switching. So such a difference may come from the face that was found, and not from the film or electrode."], "members": [{"member": "1/2 F added for each outermost cation", "note": "It has doubts on the k-mesh.", "HSE06's edges on r²SCAN+rVV10's line-up": 2.28}, {"member": "1/2 H added for each outermost cation", "note": "The film is reconstructed at the face that the polarisation points towards, which can move a barrier by several tenths of an eV.", "HSE06's edges on r²SCAN+rVV10's line-up": 2.35}, {"member": "1/2 N added for each outermost cation", "HSE06's edges on r²SCAN+rVV10's line-up": 2.13}, {"member": "1/2 O added and 1/2 H added for each outermost cation", "note": "The film is reconstructed at the face that the polarisation points towards, which can move a barrier by several tenths of an eV. It has doubts on the k-mesh.", "HSE06's edges on r²SCAN+rVV10's line-up": 1.94}, {"member": "1/2 O removed and 1/2 F added for each outermost cation", "note": "The film is reconstructed at the face that the polarisation points towards, which can move a barrier by several tenths of an eV.", "HSE06's edges on r²SCAN+rVV10's line-up": 2.07}, {"member": "1/2 O removed and 1/2 N added for each outermost cation", "note": "The film is reconstructed at the face that the polarisation points towards, which can move a barrier by several tenths of an eV.", "HSE06's edges on r²SCAN+rVV10's line-up": 1.84}, {"member": "no change", "note": "The film is reconstructed at the face that the polarisation points towards, which can move a barrier by several tenths of an eV.", "HSE06's edges on r²SCAN+rVV10's line-up": 1.92}]}, {"quantity": "the electron barrier at the top electrode, with the polarisation pointing towards it, in eV", "methods_and_checks": ["Each is a shorted, periodic stack at 0 K, relaxed in r²SCAN+rVV10 in VASP from one domain, with interfaces that the learned potential PET-MAD proposed. The other methods are single points on that structure. The electrodes are strained onto the film, by amounts and in cells that can differ between members. An alloy is one ordered arrangement. A stack with an electrode of pure Fe, Co or Ni has collinear spin, and any other has no spin, even if it's magnetic. A barrier is the distance from the Fermi level to the film's band edge, extrapolated to its outermost cations along the straight line of the electrostatic potential at its middle's atoms, whose slope is the field. In a polar (001) fluorite that line is fitted with a tail from each face, which falls to 31% a plane, so its field is the one that the middle would have without the faces' distortions. These ideal interfaces miss our marks against measured ones, which are rough, oxidised and full of defects. Our 52 barriers with HSE06's edges are a mean of 0.6 eV (28%) off, counting three that we couldn't calculate as wholly wrong, and their changes between electrodes 0.47 eV (94%), with 71% of signs right. In GaN the Fermi level always came out too near the valence band, by up to 1.2 eV. In our own tests, HSE06 in the whole stack differed from its edges alone by a mean of 0.15 eV, and by up to 0.7 (25%). An electrode twice as thick moved two stacks' barriers by up to 0.07 eV (3%), and Quantum ESPRESSO matched VASP's PBEsol barriers to a mean of 0.01 eV (under 1%). Faces of nearly the same energy can have very different barriers, and the search can miss a lower one. Between HfO₂, Hf₀.₅Zr₀.₅O₂ and ZrO₂ on one electrode, beyond the usual shift between those films, 30% of the barriers differed by over 0.25 eV (14% of their mean), and the worst by 2.5 eV, which can reverse the change on switching. So such a difference may come from the face that was found, and not from the film or electrode."], "members": [{"member": "1/2 F added for each outermost cation", "note": "It has doubts on the k-mesh.", "r²SCAN+rVV10": 1.86, "PBEsol": 1.61, "LDA": 1.55, "RPBE": 1.67, "TASK": 2.2}, {"member": "1/2 H added for each outermost cation", "note": "The film is reconstructed at the face that the polarisation points towards, which can move a barrier by several tenths of an eV.", "r²SCAN+rVV10": 1.93, "PBEsol": 1.68, "LDA": 1.62, "RPBE": 1.74, "TASK": 2.27}, {"member": "1/2 N added for each outermost cation", "r²SCAN+rVV10": 1.71, "PBEsol": 1.47, "LDA": 1.43, "RPBE": 1.53, "TASK": 2.03}, {"member": "1/2 O added and 1/2 H added for each outermost cation", "note": "The film is reconstructed at the face that the polarisation points towards, which can move a barrier by several tenths of an eV. It has doubts on the k-mesh.", "r²SCAN+rVV10": 1.52, "PBEsol": 1.3, "LDA": 1.26, "RPBE": 1.37, "TASK": 1.83}, {"member": "1/2 O removed and 1/2 F added for each outermost cation", "note": "The film is reconstructed at the face that the polarisation points towards, which can move a barrier by several tenths of an eV.", "r²SCAN+rVV10": 1.64, "PBEsol": 1.38, "LDA": 1.33, "RPBE": 1.46, "TASK": 1.98}, {"member": "1/2 O removed and 1/2 N added for each outermost cation", "note": "The film is reconstructed at the face that the polarisation points towards, which can move a barrier by several tenths of an eV.", "r²SCAN+rVV10": 1.41, "PBEsol": 1.22, "LDA": 1.17, "RPBE": 1.27, "TASK": 1.73}, {"member": "no change", "note": "The film is reconstructed at the face that the polarisation points towards, which can move a barrier by several tenths of an eV.", "r²SCAN+rVV10": 1.49, "PBEsol": 1.26, "LDA": 1.2, "RPBE": 1.33, "TASK": 1.8}], "agreement": {"margin": 0.05, "all methods": {"on_each_member's_sign": {"agree": 7, "disagree": 0}, "on_each_pair's_order": {"agree": 18, "disagree": 0, "too_close_to_tell": 3}}, "PBEsol against r²SCAN+rVV10": {"on_each_member's_sign": {"agree": 7, "disagree": 0}, "on_each_pair's_order": {"agree": 19, "disagree": 0, "too_close_to_tell": 2}, "mean_difference": -0.234, "mean_absolute_difference_as_percent_of_the_mean_size": 14.2, "mean_absolute_difference_in_changes_between_members_as_percent_of_their_mean_size": 11.6}, "LDA against r²SCAN+rVV10": {"on_each_member's_sign": {"agree": 7, "disagree": 0}, "on_each_pair's_order": {"agree": 19, "disagree": 0, "too_close_to_tell": 2}, "mean_difference": -0.286, "mean_absolute_difference_as_percent_of_the_mean_size": 17.3, "mean_absolute_difference_in_changes_between_members_as_percent_of_their_mean_size": 13.7}, "RPBE against r²SCAN+rVV10": {"on_each_member's_sign": {"agree": 7, "disagree": 0}, "on_each_pair's_order": {"agree": 20, "disagree": 0, "too_close_to_tell": 1}, "mean_difference": -0.17, "mean_absolute_difference_as_percent_of_the_mean_size": 10.3, "mean_absolute_difference_in_changes_between_members_as_percent_of_their_mean_size": 10.0}, "TASK against r²SCAN+rVV10": {"on_each_member's_sign": {"agree": 7, "disagree": 0}, "on_each_pair's_order": {"agree": 19, "disagree": 0, "too_close_to_tell": 2}, "mean_difference": 0.326, "mean_absolute_difference_as_percent_of_the_mean_size": 19.7, "mean_absolute_difference_in_changes_between_members_as_percent_of_their_mean_size": 6.8}}}, {"quantity": "the electron barrier at the top electrode, with the polarisation pointing away from it, with HSE06's band edges, in eV", "methods_and_checks": ["Each is a shorted, periodic stack at 0 K, relaxed in r²SCAN+rVV10 in VASP from one domain, with interfaces that the learned potential PET-MAD proposed. The other methods are single points on that structure. The electrodes are strained onto the film, by amounts and in cells that can differ between members. An alloy is one ordered arrangement. A stack with an electrode of pure Fe, Co or Ni has collinear spin, and any other has no spin, even if it's magnetic. A barrier is the distance from the Fermi level to the film's band edge, extrapolated to its outermost cations along the straight line of the electrostatic potential at its middle's atoms, whose slope is the field. In a polar (001) fluorite that line is fitted with a tail from each face, which falls to 31% a plane, so its field is the one that the middle would have without the faces' distortions. The values with HSE06's edges are r²SCAN+rVV10's, moved by HSE06's shift of the edge in the film's bulk, so for one bulk their changes are r²SCAN+rVV10's own. These ideal interfaces miss our marks against measured ones, which are rough, oxidised and full of defects. Our 52 barriers with HSE06's edges are a mean of 0.6 eV (28%) off, counting three that we couldn't calculate as wholly wrong, and their changes between electrodes 0.47 eV (94%), with 71% of signs right. In GaN the Fermi level always came out too near the valence band, by up to 1.2 eV. In our own tests, HSE06 in the whole stack differed from its edges alone by a mean of 0.15 eV, and by up to 0.7 (25%). An electrode twice as thick moved two stacks' barriers by up to 0.07 eV (3%), and Quantum ESPRESSO matched VASP's PBEsol barriers to a mean of 0.01 eV (under 1%). Faces of nearly the same energy can have very different barriers, and the search can miss a lower one. Between HfO₂, Hf₀.₅Zr₀.₅O₂ and ZrO₂ on one electrode, beyond the usual shift between those films, 30% of the barriers differed by over 0.25 eV (14% of their mean), and the worst by 2.5 eV, which can reverse the change on switching. So such a difference may come from the face that was found, and not from the film or electrode."], "members": [{"member": "1/2 F added for each outermost cation", "note": "It has doubts on the k-mesh.", "HSE06's edges on r²SCAN+rVV10's line-up": 1.79}, {"member": "1/2 H added for each outermost cation", "note": "The film is reconstructed at the face that the polarisation points towards, which can move a barrier by several tenths of an eV.", "HSE06's edges on r²SCAN+rVV10's line-up": 1.93}, {"member": "1/2 N added for each outermost cation", "HSE06's edges on r²SCAN+rVV10's line-up": 1.87}, {"member": "1/2 O added and 1/2 H added for each outermost cation", "note": "The film is reconstructed at the face that the polarisation points towards, which can move a barrier by several tenths of an eV. It has doubts on the k-mesh.", "HSE06's edges on r²SCAN+rVV10's line-up": 2.19}, {"member": "1/2 O removed and 1/2 F added for each outermost cation", "note": "The film is reconstructed at the face that the polarisation points towards, which can move a barrier by several tenths of an eV.", "HSE06's edges on r²SCAN+rVV10's line-up": 1.92}, {"member": "1/2 O removed and 1/2 N added for each outermost cation", "note": "The film is reconstructed at the face that the polarisation points towards, which can move a barrier by several tenths of an eV.", "HSE06's edges on r²SCAN+rVV10's line-up": 1.88}, {"member": "no change", "note": "The film is reconstructed at the face that the polarisation points towards, which can move a barrier by several tenths of an eV.", "HSE06's edges on r²SCAN+rVV10's line-up": 1.99}]}, {"quantity": "the electron barrier at the top electrode, with the polarisation pointing away from it, in eV", "methods_and_checks": ["Each is a shorted, periodic stack at 0 K, relaxed in r²SCAN+rVV10 in VASP from one domain, with interfaces that the learned potential PET-MAD proposed. The other methods are single points on that structure. The electrodes are strained onto the film, by amounts and in cells that can differ between members. An alloy is one ordered arrangement. A stack with an electrode of pure Fe, Co or Ni has collinear spin, and any other has no spin, even if it's magnetic. A barrier is the distance from the Fermi level to the film's band edge, extrapolated to its outermost cations along the straight line of the electrostatic potential at its middle's atoms, whose slope is the field. In a polar (001) fluorite that line is fitted with a tail from each face, which falls to 31% a plane, so its field is the one that the middle would have without the faces' distortions. These ideal interfaces miss our marks against measured ones, which are rough, oxidised and full of defects. Our 52 barriers with HSE06's edges are a mean of 0.6 eV (28%) off, counting three that we couldn't calculate as wholly wrong, and their changes between electrodes 0.47 eV (94%), with 71% of signs right. In GaN the Fermi level always came out too near the valence band, by up to 1.2 eV. In our own tests, HSE06 in the whole stack differed from its edges alone by a mean of 0.15 eV, and by up to 0.7 (25%). An electrode twice as thick moved two stacks' barriers by up to 0.07 eV (3%), and Quantum ESPRESSO matched VASP's PBEsol barriers to a mean of 0.01 eV (under 1%). Faces of nearly the same energy can have very different barriers, and the search can miss a lower one. Between HfO₂, Hf₀.₅Zr₀.₅O₂ and ZrO₂ on one electrode, beyond the usual shift between those films, 30% of the barriers differed by over 0.25 eV (14% of their mean), and the worst by 2.5 eV, which can reverse the change on switching. So such a difference may come from the face that was found, and not from the film or electrode."], "members": [{"member": "1/2 F added for each outermost cation", "note": "It has doubts on the k-mesh.", "r²SCAN+rVV10": 1.36, "PBEsol": 1.14, "LDA": 1.07, "RPBE": 1.19, "TASK": 1.67}, {"member": "1/2 H added for each outermost cation", "note": "The film is reconstructed at the face that the polarisation points towards, which can move a barrier by several tenths of an eV.", "r²SCAN+rVV10": 1.51, "PBEsol": 1.28, "LDA": 1.22, "RPBE": 1.33, "TASK": 1.81}, {"member": "1/2 N added for each outermost cation", "r²SCAN+rVV10": 1.45, "PBEsol": 1.2, "LDA": 1.16, "RPBE": 1.27, "TASK": 1.77}, {"member": "1/2 O added and 1/2 H added for each outermost cation", "note": "The film is reconstructed at the face that the polarisation points towards, which can move a barrier by several tenths of an eV. It has doubts on the k-mesh.", "r²SCAN+rVV10": 1.77, "PBEsol": 1.48, "LDA": 1.44, "RPBE": 1.57, "TASK": 2.14}, {"member": "1/2 O removed and 1/2 F added for each outermost cation", "note": "The film is reconstructed at the face that the polarisation points towards, which can move a barrier by several tenths of an eV.", "r²SCAN+rVV10": 1.5, "PBEsol": 1.26, "LDA": 1.21, "RPBE": 1.32, "TASK": 1.8}, {"member": "1/2 O removed and 1/2 N added for each outermost cation", "note": "The film is reconstructed at the face that the polarisation points towards, which can move a barrier by several tenths of an eV.", "r²SCAN+rVV10": 1.45, "PBEsol": 1.23, "LDA": 1.17, "RPBE": 1.28, "TASK": 1.77}, {"member": "no change", "note": "The film is reconstructed at the face that the polarisation points towards, which can move a barrier by several tenths of an eV.", "r²SCAN+rVV10": 1.57, "PBEsol": 1.33, "LDA": 1.27, "RPBE": 1.39, "TASK": 1.89}], "agreement": {"margin": 0.05, "all methods": {"on_each_member's_sign": {"agree": 7, "disagree": 0}, "on_each_pair's_order": {"agree": 14, "disagree": 0, "too_close_to_tell": 7}}, "PBEsol against r²SCAN+rVV10": {"on_each_member's_sign": {"agree": 7, "disagree": 0}, "on_each_pair's_order": {"agree": 15, "disagree": 0, "too_close_to_tell": 6}, "mean_difference": -0.241, "mean_absolute_difference_as_percent_of_the_mean_size": 15.9, "mean_absolute_difference_in_changes_between_members_as_percent_of_their_mean_size": 18.3}, "LDA against r²SCAN+rVV10": {"on_each_member's_sign": {"agree": 7, "disagree": 0}, "on_each_pair's_order": {"agree": 15, "disagree": 0, "too_close_to_tell": 6}, "mean_difference": -0.296, "mean_absolute_difference_as_percent_of_the_mean_size": 19.5, "mean_absolute_difference_in_changes_between_members_as_percent_of_their_mean_size": 11.1}, "RPBE against r²SCAN+rVV10": {"on_each_member's_sign": {"agree": 7, "disagree": 0}, "on_each_pair's_order": {"agree": 16, "disagree": 0, "too_close_to_tell": 5}, "mean_difference": -0.18, "mean_absolute_difference_as_percent_of_the_mean_size": 11.9, "mean_absolute_difference_in_changes_between_members_as_percent_of_their_mean_size": 7.2}, "TASK against r²SCAN+rVV10": {"on_each_member's_sign": {"agree": 7, "disagree": 0}, "on_each_pair's_order": {"agree": 15, "disagree": 0, "too_close_to_tell": 6}, "mean_difference": 0.32, "mean_absolute_difference_as_percent_of_the_mean_size": 21.1, "mean_absolute_difference_in_changes_between_members_as_percent_of_their_mean_size": 17.0}}}, {"quantity": "the upward polarisation in the film's middle, as a share of the bulk's at the same strain, after relaxing from the upward state", "methods_and_checks": ["Each is a shorted, periodic stack at 0 K, relaxed in r²SCAN+rVV10 in VASP from one domain, with interfaces that the learned potential PET-MAD proposed. The other methods are single points on that structure. The electrodes are strained onto the film, by amounts and in cells that can differ between members. An alloy is one ordered arrangement. A stack with an electrode of pure Fe, Co or Ni has collinear spin, and any other has no spin, even if it's magnetic. The barriers' changes on switching also miss our mark. Eight are a mean of 0.7 eV (130%) from measured ones, which is worse than guessing no change. SrRuO₃'s screening length on BaTiO₃ is 2.1 and 3.4 times two measured ones. An electrode twice as thick moved two stacks' changes by 0.05 eV (14 and 10%). Faces of nearly the same energy can have very different barriers, and the search can miss a lower one. Between HfO₂, Hf₀.₅Zr₀.₅O₂ and ZrO₂ on one electrode, beyond the usual shift between those films, 30% of the barriers differed by over 0.25 eV (14% of their mean), and the worst by 2.5 eV, which can reverse the change on switching. So such a difference may come from the face that was found, and not from the film or electrode."], "members": [{"member": "1/2 F added for each outermost cation", "note": "It has doubts on the k-mesh.", "r²SCAN+rVV10": 1.04}, {"member": "1/2 H added for each outermost cation", "note": "The film is reconstructed at the face that the polarisation points towards, which can move a barrier by several tenths of an eV.", "r²SCAN+rVV10": 1.04}, {"member": "1/2 N added for each outermost cation", "r²SCAN+rVV10": 1.01}, {"member": "1/2 O added and 1/2 H added for each outermost cation", "note": "The film is reconstructed at the face that the polarisation points towards, which can move a barrier by several tenths of an eV. It has doubts on the k-mesh.", "r²SCAN+rVV10": 0.98}, {"member": "1/2 O removed and 1/2 F added for each outermost cation", "note": "The film is reconstructed at the face that the polarisation points towards, which can move a barrier by several tenths of an eV.", "r²SCAN+rVV10": 1.0}, {"member": "1/2 O removed and 1/2 N added for each outermost cation", "note": "The film is reconstructed at the face that the polarisation points towards, which can move a barrier by several tenths of an eV.", "r²SCAN+rVV10": 0.97}, {"member": "no change", "note": "The film is reconstructed at the face that the polarisation points towards, which can move a barrier by several tenths of an eV.", "r²SCAN+rVV10": 0.98}]}, {"quantity": "the downward polarisation in the film's middle, as a share of the bulk's at the same strain, after relaxing from the downward state", "methods_and_checks": ["Each is a shorted, periodic stack at 0 K, relaxed in r²SCAN+rVV10 in VASP from one domain, with interfaces that the learned potential PET-MAD proposed. The other methods are single points on that structure. The electrodes are strained onto the film, by amounts and in cells that can differ between members. An alloy is one ordered arrangement. A stack with an electrode of pure Fe, Co or Ni has collinear spin, and any other has no spin, even if it's magnetic. The barriers' changes on switching also miss our mark. Eight are a mean of 0.7 eV (130%) from measured ones, which is worse than guessing no change. SrRuO₃'s screening length on BaTiO₃ is 2.1 and 3.4 times two measured ones. An electrode twice as thick moved two stacks' changes by 0.05 eV (14 and 10%). Faces of nearly the same energy can have very different barriers, and the search can miss a lower one. Between HfO₂, Hf₀.₅Zr₀.₅O₂ and ZrO₂ on one electrode, beyond the usual shift between those films, 30% of the barriers differed by over 0.25 eV (14% of their mean), and the worst by 2.5 eV, which can reverse the change on switching. So such a difference may come from the face that was found, and not from the film or electrode."], "members": [{"member": "1/2 F added for each outermost cation", "note": "It has doubts on the k-mesh.", "r²SCAN+rVV10": 1.04}, {"member": "1/2 H added for each outermost cation", "note": "The film is reconstructed at the face that the polarisation points towards, which can move a barrier by several tenths of an eV.", "r²SCAN+rVV10": 0.99}, {"member": "1/2 N added for each outermost cation", "r²SCAN+rVV10": 1.01}, {"member": "1/2 O added and 1/2 H added for each outermost cation", "note": "The film is reconstructed at the face that the polarisation points towards, which can move a barrier by several tenths of an eV. It has doubts on the k-mesh.", "r²SCAN+rVV10": 0.95}, {"member": "1/2 O removed and 1/2 F added for each outermost cation", "note": "The film is reconstructed at the face that the polarisation points towards, which can move a barrier by several tenths of an eV.", "r²SCAN+rVV10": 0.99}, {"member": "1/2 O removed and 1/2 N added for each outermost cation", "note": "The film is reconstructed at the face that the polarisation points towards, which can move a barrier by several tenths of an eV.", "r²SCAN+rVV10": 1.0}]}, {"quantity": "the top electrode's electron barrier with the polarisation pointing away from it, less that with it pointing towards it, in eV", "methods_and_checks": ["Each is a shorted, periodic stack at 0 K, relaxed in r²SCAN+rVV10 in VASP from one domain, with interfaces that the learned potential PET-MAD proposed. The other methods are single points on that structure. The electrodes are strained onto the film, by amounts and in cells that can differ between members. An alloy is one ordered arrangement. A stack with an electrode of pure Fe, Co or Ni has collinear spin, and any other has no spin, even if it's magnetic. A barrier is the distance from the Fermi level to the film's band edge, extrapolated to its outermost cations along the straight line of the electrostatic potential at its middle's atoms, whose slope is the field. In a polar (001) fluorite that line is fitted with a tail from each face, which falls to 31% a plane, so its field is the one that the middle would have without the faces' distortions. A cubic electrode on a perovskite starts from one registry in both polarities, and otherwise each polarity has its own lowest interfaces. A change in their bonding can outweigh the imperfect screening, and reverse the sign. The barriers' changes on switching also miss our mark. Eight are a mean of 0.7 eV (130%) from measured ones, which is worse than guessing no change. SrRuO₃'s screening length on BaTiO₃ is 2.1 and 3.4 times two measured ones. An electrode twice as thick moved two stacks' changes by 0.05 eV (14 and 10%). Faces of nearly the same energy can have very different barriers, and the search can miss a lower one. Between HfO₂, Hf₀.₅Zr₀.₅O₂ and ZrO₂ on one electrode, beyond the usual shift between those films, 30% of the barriers differed by over 0.25 eV (14% of their mean), and the worst by 2.5 eV, which can reverse the change on switching. So such a difference may come from the face that was found, and not from the film or electrode."], "members": [{"member": "1/2 F added for each outermost cation", "note": "It has doubts on the k-mesh.", "r²SCAN+rVV10": -0.49, "PBEsol": -0.47, "LDA": -0.48, "RPBE": -0.48, "TASK": -0.53}, {"member": "1/2 H added for each outermost cation", "note": "The film is reconstructed at the face that the polarisation points towards, which can move a barrier by several tenths of an eV.", "r²SCAN+rVV10": -0.43, "PBEsol": -0.4, "LDA": -0.4, "RPBE": -0.41, "TASK": -0.46}, {"member": "1/2 N added for each outermost cation", "r²SCAN+rVV10": -0.27, "PBEsol": -0.27, "LDA": -0.27, "RPBE": -0.26, "TASK": -0.26}, {"member": "1/2 O added and 1/2 H added for each outermost cation", "note": "The film is reconstructed at the face that the polarisation points towards, which can move a barrier by several tenths of an eV. It has doubts on the k-mesh.", "r²SCAN+rVV10": 0.25, "PBEsol": 0.18, "LDA": 0.18, "RPBE": 0.2, "TASK": 0.31}, {"member": "1/2 O removed and 1/2 F added for each outermost cation", "note": "The film is reconstructed at the face that the polarisation points towards, which can move a barrier by several tenths of an eV.", "r²SCAN+rVV10": -0.14, "PBEsol": -0.12, "LDA": -0.13, "RPBE": -0.14, "TASK": -0.18}, {"member": "1/2 O removed and 1/2 N added for each outermost cation", "note": "The film is reconstructed at the face that the polarisation points towards, which can move a barrier by several tenths of an eV.", "r²SCAN+rVV10": 0.04, "PBEsol": 0.01, "LDA": 0.01, "RPBE": 0.01, "TASK": 0.04}, {"member": "no change", "note": "The film is reconstructed at the face that the polarisation points towards, which can move a barrier by several tenths of an eV.", "r²SCAN+rVV10": 0.08, "PBEsol": 0.07, "LDA": 0.07, "RPBE": 0.06, "TASK": 0.08}], "agreement": {"margin": 0.05, "all methods": {"on_each_member's_sign": {"agree": 6, "disagree": 0, "too_close_to_tell": 1}, "on_each_pair's_order": {"agree": 20, "disagree": 0, "too_close_to_tell": 1}}, "PBEsol against r²SCAN+rVV10": {"on_each_member's_sign": {"agree": 6, "disagree": 0, "too_close_to_tell": 1}, "on_each_pair's_order": {"agree": 20, "disagree": 0, "too_close_to_tell": 1}, "mean_difference": -0.00571, "mean_absolute_difference_as_percent_of_the_mean_size": 10.6, "mean_absolute_difference_in_changes_between_members_as_percent_of_their_mean_size": 12.1}, "LDA against r²SCAN+rVV10": {"on_each_member's_sign": {"agree": 6, "disagree": 0, "too_close_to_tell": 1}, "on_each_pair's_order": {"agree": 20, "disagree": 0, "too_close_to_tell": 1}, "mean_difference": -0.00857, "mean_absolute_difference_as_percent_of_the_mean_size": 9.4, "mean_absolute_difference_in_changes_between_members_as_percent_of_their_mean_size": 11.3}, "RPBE against r²SCAN+rVV10": {"on_each_member's_sign": {"agree": 6, "disagree": 0, "too_close_to_tell": 1}, "on_each_pair's_order": {"agree": 20, "disagree": 0, "too_close_to_tell": 1}, "mean_difference": -0.00857, "mean_absolute_difference_as_percent_of_the_mean_size": 8.2, "mean_absolute_difference_in_changes_between_members_as_percent_of_their_mean_size": 9.0}, "TASK against r²SCAN+rVV10": {"on_each_member's_sign": {"agree": 6, "disagree": 0, "too_close_to_tell": 1}, "on_each_pair's_order": {"agree": 20, "disagree": 0, "too_close_to_tell": 1}, "mean_difference": -0.00571, "mean_absolute_difference_as_percent_of_the_mean_size": 10.6, "mean_absolute_difference_in_changes_between_members_as_percent_of_their_mean_size": 12.1}}}, {"quantity": "the top electrode's effective screening length, in Å", "methods_and_checks": ["Each is a shorted, periodic stack at 0 K, relaxed in r²SCAN+rVV10 in VASP from one domain, with interfaces that the learned potential PET-MAD proposed. The other methods are single points on that structure. The electrodes are strained onto the film, by amounts and in cells that can differ between members. An alloy is one ordered arrangement. A stack with an electrode of pure Fe, Co or Ni has collinear spin, and any other has no spin, even if it's magnetic. A barrier is the distance from the Fermi level to the film's band edge, extrapolated to its outermost cations along the straight line of the electrostatic potential at its middle's atoms, whose slope is the field. In a polar (001) fluorite that line is fitted with a tail from each face, which falls to 31% a plane, so its field is the one that the middle would have without the faces' distortions. The effective screening length is ε₀ times the barrier's change on switching, over the displacement field's. A cubic electrode on a perovskite starts from one registry in both polarities, and otherwise each polarity has its own lowest interfaces. A change in their bonding can outweigh the imperfect screening, and reverse the sign. The barriers' changes on switching also miss our mark. Eight are a mean of 0.7 eV (130%) from measured ones, which is worse than guessing no change. SrRuO₃'s screening length on BaTiO₃ is 2.1 and 3.4 times two measured ones. An electrode twice as thick moved two stacks' changes by 0.05 eV (14 and 10%). Faces of nearly the same energy can have very different barriers, and the search can miss a lower one. Between HfO₂, Hf₀.₅Zr₀.₅O₂ and ZrO₂ on one electrode, beyond the usual shift between those films, 30% of the barriers differed by over 0.25 eV (14% of their mean), and the worst by 2.5 eV, which can reverse the change on switching. So such a difference may come from the face that was found, and not from the film or electrode."], "members": [{"member": "1/2 F added for each outermost cation", "note": "It has doubts on the k-mesh.", "r²SCAN+rVV10": -0.038}, {"member": "1/2 H added for each outermost cation", "note": "The film is reconstructed at the face that the polarisation points towards, which can move a barrier by several tenths of an eV.", "r²SCAN+rVV10": -0.034}, {"member": "1/2 N added for each outermost cation", "r²SCAN+rVV10": -0.021}, {"member": "1/2 O added and 1/2 H added for each outermost cation", "note": "The film is reconstructed at the face that the polarisation points towards, which can move a barrier by several tenths of an eV. It has doubts on the k-mesh.", "r²SCAN+rVV10": 0.021}, {"member": "1/2 O removed and 1/2 F added for each outermost cation", "note": "The film is reconstructed at the face that the polarisation points towards, which can move a barrier by several tenths of an eV.", "r²SCAN+rVV10": -0.011}, {"member": "1/2 O removed and 1/2 N added for each outermost cation", "note": "The film is reconstructed at the face that the polarisation points towards, which can move a barrier by several tenths of an eV.", "r²SCAN+rVV10": 0.003}, {"member": "no change", "note": "The film is reconstructed at the face that the polarisation points towards, which can move a barrier by several tenths of an eV.", "r²SCAN+rVV10": 0.007}]}, {"quantity": "the built-in voltage, as the top's electron barrier less the bottom's at no displacement field, in V", "methods_and_checks": ["Each is a shorted, periodic stack at 0 K, relaxed in r²SCAN+rVV10 in VASP from one domain, with interfaces that the learned potential PET-MAD proposed. The other methods are single points on that structure. The electrodes are strained onto the film, by amounts and in cells that can differ between members. An alloy is one ordered arrangement. A stack with an electrode of pure Fe, Co or Ni has collinear spin, and any other has no spin, even if it's magnetic. A barrier is the distance from the Fermi level to the film's band edge, extrapolated to its outermost cations along the straight line of the electrostatic potential at its middle's atoms, whose slope is the field. In a polar (001) fluorite that line is fitted with a tail from each face, which falls to 31% a plane, so its field is the one that the middle would have without the faces' distortions. The four built-in voltages that we checked against measurements were a mean of 1.3 V (about 190%) off, and two had the wrong sign. Faces of nearly the same energy can have very different barriers, and the search can miss a lower one. Between HfO₂, Hf₀.₅Zr₀.₅O₂ and ZrO₂ on one electrode, beyond the usual shift between those films, 30% of the barriers differed by over 0.25 eV (14% of their mean), and the worst by 2.5 eV, which can reverse the change on switching. So such a difference may come from the face that was found, and not from the film or electrode."], "members": [{"member": "1/2 F added for each outermost cation", "note": "It has doubts on the k-mesh.", "r²SCAN+rVV10": 0.02, "PBEsol": 0.01, "LDA": 0.01, "RPBE": 0.02, "TASK": 0.02}, {"member": "1/2 H added for each outermost cation", "note": "The film is reconstructed at the face that the polarisation points towards, which can move a barrier by several tenths of an eV.", "r²SCAN+rVV10": 0.15, "PBEsol": 0.15, "LDA": 0.15, "RPBE": 0.14, "TASK": 0.15}, {"member": "1/2 N added for each outermost cation", "r²SCAN+rVV10": -0.01, "PBEsol": -0.01, "LDA": 0.0, "RPBE": -0.01, "TASK": 0.0}, {"member": "1/2 O added and 1/2 H added for each outermost cation", "note": "The film is reconstructed at the face that the polarisation points towards, which can move a barrier by several tenths of an eV. It has doubts on the k-mesh.", "r²SCAN+rVV10": 0.1, "PBEsol": 0.09, "LDA": 0.1, "RPBE": 0.1, "TASK": 0.13}, {"member": "1/2 O removed and 1/2 F added for each outermost cation", "note": "The film is reconstructed at the face that the polarisation points towards, which can move a barrier by several tenths of an eV.", "r²SCAN+rVV10": 0.02, "PBEsol": 0.01, "LDA": 0.01, "RPBE": 0.01, "TASK": 0.02}, {"member": "1/2 O removed and 1/2 N added for each outermost cation", "note": "The film is reconstructed at the face that the polarisation points towards, which can move a barrier by several tenths of an eV.", "r²SCAN+rVV10": -0.12, "PBEsol": -0.09, "LDA": -0.09, "RPBE": -0.1, "TASK": -0.12}], "agreement": {"margin": 0.05, "all methods": {"on_each_member's_sign": {"agree": 3, "disagree": 0, "too_close_to_tell": 3}, "on_each_pair's_order": {"agree": 11, "disagree": 0, "too_close_to_tell": 4}}, "PBEsol against r²SCAN+rVV10": {"on_each_member's_sign": {"agree": 3, "disagree": 0, "too_close_to_tell": 3}, "on_each_pair's_order": {"agree": 11, "disagree": 0, "too_close_to_tell": 4}, "mean_difference": 0.0, "mean_absolute_difference_as_percent_of_the_mean_size": 14.3, "mean_absolute_difference_in_changes_between_members_as_percent_of_their_mean_size": 14.3}, "LDA against r²SCAN+rVV10": {"on_each_member's_sign": {"agree": 3, "disagree": 0, "too_close_to_tell": 3}, "on_each_pair's_order": {"agree": 11, "disagree": 0, "too_close_to_tell": 4}, "mean_difference": 0.00333, "mean_absolute_difference_as_percent_of_the_mean_size": 14.3, "mean_absolute_difference_in_changes_between_members_as_percent_of_their_mean_size": 15.5}, "RPBE against r²SCAN+rVV10": {"on_each_member's_sign": {"agree": 3, "disagree": 0, "too_close_to_tell": 3}, "on_each_pair's_order": {"agree": 11, "disagree": 0, "too_close_to_tell": 4}, "mean_difference": 0.0, "mean_absolute_difference_as_percent_of_the_mean_size": 9.5, "mean_absolute_difference_in_changes_between_members_as_percent_of_their_mean_size": 10.7}, "TASK against r²SCAN+rVV10": {"on_each_member's_sign": {"agree": 3, "disagree": 0, "too_close_to_tell": 3}, "on_each_pair's_order": {"agree": 11, "disagree": 0, "too_close_to_tell": 4}, "mean_difference": 0.00667, "mean_absolute_difference_as_percent_of_the_mean_size": 9.5, "mean_absolute_difference_in_changes_between_members_as_percent_of_their_mean_size": 10.7}}}, {"quantity": "the energy polarised upwards less downwards, in J/m²", "methods_and_checks": ["Each is a shorted, periodic stack at 0 K, relaxed in r²SCAN+rVV10 in VASP from one domain, with interfaces that the learned potential PET-MAD proposed. The other methods are single points on that structure. The electrodes are strained onto the film, by amounts and in cells that can differ between members. An alloy is one ordered arrangement. A stack with an electrode of pure Fe, Co or Ni has collinear spin, and any other has no spin, even if it's magnetic. These energies have no measured values to be checked against. Faces of nearly the same energy can have very different barriers, and the search can miss a lower one. Between HfO₂, Hf₀.₅Zr₀.₅O₂ and ZrO₂ on one electrode, beyond the usual shift between those films, 30% of the barriers differed by over 0.25 eV (14% of their mean), and the worst by 2.5 eV, which can reverse the change on switching. So such a difference may come from the face that was found, and not from the film or electrode."], "members": [{"member": "1/2 F added for each outermost cation", "note": "It has doubts on the k-mesh.", "r²SCAN+rVV10": -0.14, "PBEsol": -0.13, "LDA": -0.15, "RPBE": -0.06}, {"member": "1/2 H added for each outermost cation", "note": "The film is reconstructed at the face that the polarisation points towards, which can move a barrier by several tenths of an eV.", "r²SCAN+rVV10": -0.2, "PBEsol": -0.17, "LDA": -0.16, "RPBE": -0.2}, {"member": "1/2 N added for each outermost cation", "r²SCAN+rVV10": -0.2, "PBEsol": -0.17, "LDA": -0.19, "RPBE": -0.16}, {"member": "1/2 O added and 1/2 H added for each outermost cation", "note": "The film is reconstructed at the face that the polarisation points towards, which can move a barrier by several tenths of an eV. It has doubts on the k-mesh.", "r²SCAN+rVV10": -0.03, "PBEsol": -0.04, "LDA": -0.07, "RPBE": 0.06}, {"member": "1/2 O removed and 1/2 F added for each outermost cation", "note": "The film is reconstructed at the face that the polarisation points towards, which can move a barrier by several tenths of an eV.", "r²SCAN+rVV10": -0.14, "PBEsol": -0.14, "LDA": -0.15, "RPBE": -0.11}, {"member": "1/2 O removed and 1/2 N added for each outermost cation", "note": "The film is reconstructed at the face that the polarisation points towards, which can move a barrier by several tenths of an eV.", "r²SCAN+rVV10": -0.11, "PBEsol": -0.14, "LDA": -0.17, "RPBE": -0.05}], "agreement": {"margin": 0.03, "all methods": {"on_each_member's_sign": {"agree": 5, "disagree": 1}, "on_each_pair's_order": {"agree": 6, "disagree": 0, "too_close_to_tell": 9}}, "PBEsol against r²SCAN+rVV10": {"on_each_member's_sign": {"agree": 5, "disagree": 0, "too_close_to_tell": 1}, "on_each_pair's_order": {"agree": 7, "disagree": 0, "too_close_to_tell": 8}, "mean_difference": 0.005, "mean_absolute_difference_as_percent_of_the_mean_size": 13.4, "mean_absolute_difference_in_changes_between_members_as_percent_of_their_mean_size": 38.4}, "LDA against r²SCAN+rVV10": {"on_each_member's_sign": {"agree": 5, "disagree": 0, "too_close_to_tell": 1}, "on_each_pair's_order": {"agree": 7, "disagree": 0, "too_close_to_tell": 8}, "mean_difference": -0.0117, "mean_absolute_difference_as_percent_of_the_mean_size": 20.7, "mean_absolute_difference_in_changes_between_members_as_percent_of_their_mean_size": 58.0}, "RPBE against r²SCAN+rVV10": {"on_each_member's_sign": {"agree": 5, "disagree": 0, "too_close_to_tell": 1}, "on_each_pair's_order": {"agree": 11, "disagree": 0, "too_close_to_tell": 4}, "mean_difference": 0.05, "mean_absolute_difference_as_percent_of_the_mean_size": 36.6, "mean_absolute_difference_in_changes_between_members_as_percent_of_their_mean_size": 55.4}}}, {"quantity": "the energy of the change, with the film polarised upwards, in eV for each atom or OH added, removed or replaced, against the gases' molecules", "methods_and_checks": ["Each is a shorted, periodic stack at 0 K, relaxed in r²SCAN+rVV10 in VASP from one domain, with interfaces that the learned potential PET-MAD proposed. The other methods are single points on that structure. The electrodes are strained onto the film, by amounts and in cells that can differ between members. An alloy is one ordered arrangement. A stack with an electrode of pure Fe, Co or Ni has collinear spin, and any other has no spin, even if it's magnetic. These energies have no measured values to be checked against. Faces of nearly the same energy can have very different barriers, and the search can miss a lower one. Between HfO₂, Hf₀.₅Zr₀.₅O₂ and ZrO₂ on one electrode, beyond the usual shift between those films, 30% of the barriers differed by over 0.25 eV (14% of their mean), and the worst by 2.5 eV, which can reverse the change on switching. So such a difference may come from the face that was found, and not from the film or electrode."], "members": [{"member": "1/2 F added for each outermost cation", "note": "It has doubts on the k-mesh.", "r²SCAN+rVV10": -4.56, "PBEsol": -4.04, "LDA": -4.43, "RPBE": -3.64}, {"member": "1/2 H added for each outermost cation", "note": "The film is reconstructed at the face that the polarisation points towards, which can move a barrier by several tenths of an eV.", "r²SCAN+rVV10": -0.75, "PBEsol": -0.77, "LDA": -0.91, "RPBE": -0.48}, {"member": "1/2 N added for each outermost cation", "r²SCAN+rVV10": -2.34, "PBEsol": -2.18, "LDA": -2.55, "RPBE": -1.55}, {"member": "1/2 O added and 1/2 H added for each outermost cation", "note": "The film is reconstructed at the face that the polarisation points towards, which can move a barrier by several tenths of an eV. It has doubts on the k-mesh.", "r²SCAN+rVV10": -4.77, "PBEsol": -4.47, "LDA": -5.12, "RPBE": -3.55}, {"member": "1/2 O removed and 1/2 F added for each outermost cation", "note": "The film is reconstructed at the face that the polarisation points towards, which can move a barrier by several tenths of an eV.", "r²SCAN+rVV10": 0.1, "PBEsol": 0.28, "LDA": 0.35, "RPBE": 0.15}, {"member": "1/2 O removed and 1/2 N added for each outermost cation", "note": "The film is reconstructed at the face that the polarisation points towards, which can move a barrier by several tenths of an eV.", "r²SCAN+rVV10": 2.03, "PBEsol": 1.83, "LDA": 1.91, "RPBE": 2.03}], "agreement": {"margin": 0.05, "all methods": {"on_each_member's_sign": {"agree": 6, "disagree": 0}, "on_each_pair's_order": {"agree": 14, "disagree": 1}}, "PBEsol against r²SCAN+rVV10": {"on_each_member's_sign": {"agree": 6, "disagree": 0}, "on_each_pair's_order": {"agree": 15, "disagree": 0}, "mean_difference": 0.157, "mean_absolute_difference_as_percent_of_the_mean_size": 9.5, "mean_absolute_difference_in_changes_between_members_as_percent_of_their_mean_size": 9.2}, "LDA against r²SCAN+rVV10": {"on_each_member's_sign": {"agree": 6, "disagree": 0}, "on_each_pair's_order": {"agree": 15, "disagree": 0}, "mean_difference": -0.0767, "mean_absolute_difference_as_percent_of_the_mean_size": 8.4, "mean_absolute_difference_in_changes_between_members_as_percent_of_their_mean_size": 8.2}, "RPBE against r²SCAN+rVV10": {"on_each_member's_sign": {"agree": 6, "disagree": 0}, "on_each_pair's_order": {"agree": 14, "disagree": 1}, "mean_difference": 0.542, "mean_absolute_difference_as_percent_of_the_mean_size": 22.3, "mean_absolute_difference_in_changes_between_members_as_percent_of_their_mean_size": 18.6}}}, {"quantity": "the energy of the change, with the film polarised downwards, in eV for each atom or OH added, removed or replaced, against the gases' molecules", "methods_and_checks": ["Each is a shorted, periodic stack at 0 K, relaxed in r²SCAN+rVV10 in VASP from one domain, with interfaces that the learned potential PET-MAD proposed. The other methods are single points on that structure. The electrodes are strained onto the film, by amounts and in cells that can differ between members. An alloy is one ordered arrangement. A stack with an electrode of pure Fe, Co or Ni has collinear spin, and any other has no spin, even if it's magnetic. These energies have no measured values to be checked against. Faces of nearly the same energy can have very different barriers, and the search can miss a lower one. Between HfO₂, Hf₀.₅Zr₀.₅O₂ and ZrO₂ on one electrode, beyond the usual shift between those films, 30% of the barriers differed by over 0.25 eV (14% of their mean), and the worst by 2.5 eV, which can reverse the change on switching. So such a difference may come from the face that was found, and not from the film or electrode."], "members": [{"member": "1/2 F added for each outermost cation", "note": "It has doubts on the k-mesh.", "r²SCAN+rVV10": -4.33, "PBEsol": -3.81, "LDA": -4.19, "RPBE": -3.55}, {"member": "1/2 H added for each outermost cation", "note": "The film is reconstructed at the face that the polarisation points towards, which can move a barrier by several tenths of an eV.", "r²SCAN+rVV10": -0.42, "PBEsol": -0.48, "LDA": -0.65, "RPBE": -0.15}, {"member": "1/2 N added for each outermost cation", "r²SCAN+rVV10": -2.01, "PBEsol": -1.89, "LDA": -2.24, "RPBE": -1.29}, {"member": "1/2 O added and 1/2 H added for each outermost cation", "note": "The film is reconstructed at the face that the polarisation points towards, which can move a barrier by several tenths of an eV. It has doubts on the k-mesh.", "r²SCAN+rVV10": -4.72, "PBEsol": -4.41, "LDA": -5.01, "RPBE": -3.65}, {"member": "1/2 O removed and 1/2 F added for each outermost cation", "note": "The film is reconstructed at the face that the polarisation points towards, which can move a barrier by several tenths of an eV.", "r²SCAN+rVV10": 0.32, "PBEsol": 0.52, "LDA": 0.59, "RPBE": 0.33}, {"member": "1/2 O removed and 1/2 N added for each outermost cation", "note": "The film is reconstructed at the face that the polarisation points towards, which can move a barrier by several tenths of an eV.", "r²SCAN+rVV10": 2.22, "PBEsol": 2.07, "LDA": 2.19, "RPBE": 2.11}], "agreement": {"margin": 0.05, "all methods": {"on_each_member's_sign": {"agree": 6, "disagree": 0}, "on_each_pair's_order": {"agree": 15, "disagree": 0}}, "PBEsol against r²SCAN+rVV10": {"on_each_member's_sign": {"agree": 6, "disagree": 0}, "on_each_pair's_order": {"agree": 15, "disagree": 0}, "mean_difference": 0.157, "mean_absolute_difference_as_percent_of_the_mean_size": 9.7, "mean_absolute_difference_in_changes_between_members_as_percent_of_their_mean_size": 9.0}, "LDA against r²SCAN+rVV10": {"on_each_member's_sign": {"agree": 6, "disagree": 0}, "on_each_pair's_order": {"agree": 15, "disagree": 0}, "mean_difference": -0.0617, "mean_absolute_difference_as_percent_of_the_mean_size": 8.5, "mean_absolute_difference_in_changes_between_members_as_percent_of_their_mean_size": 8.2}, "RPBE against r²SCAN+rVV10": {"on_each_member's_sign": {"agree": 6, "disagree": 0}, "on_each_pair's_order": {"agree": 15, "disagree": 0}, "mean_difference": 0.457, "mean_absolute_difference_as_percent_of_the_mean_size": 21.1, "mean_absolute_difference_in_changes_between_members_as_percent_of_their_mean_size": 17.2}}}]}